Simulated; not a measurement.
{"formula": "Cu2ScCrO4", "space_group": "P-3m1", "property": "shifts of the vibrations at Γ with pressure", "method": {"name": "harmonic modes at Γ, from force constants by displacements in r²SCAN+U, in cells with 2% less and more volume, with the shape and atoms relaxed, in the same magnetic order", "program": "The DFT code, with our own scripts for the modes and their slopes", "known_error": "We haven't tested a magnet's slopes against measurement, but in 14 insulators without moments, half of 62 measured slopes, all under 10 cm⁻¹ per GPa, were met within 0.4."}, "notes": ["A Grüneisen parameter is −d ln ν/d ln V, and a slope is that times the frequency over the bulk modulus, both at zero pressure and 0 K.", "In our tests, two codes' Grüneisen parameters differed by up to 0.15 for lines above 170 cm⁻¹, and mostly by up to 0.4 for those from 90 to 150, and none under 90 was compared. For a line near 90 cm⁻¹ that pressure softens fast, they were −5.9 and −4.4.", "Polar modes are taken at their transverse frequencies.", "The remaining notes are on the crystal's structure and ground state.", "r²SCAN binds monovalent Cu in oxides too weakly against divalent Cu and the metal, by about 0.1 eV for each Cu atom in our test against measurement. So it makes Cu₂O unstable against CuO and Cu, though the real one is stable.", "In our tests on oxides, the gap in r²SCAN with a U missed measured ones by 0.5 eV on average, and was about as often too wide as too narrow.", "r²SCAN+U can choose the wrong magnetic order, or give one to a crystal that really has none."], "caution": "The crystal's structure or ground state is in some doubt; see the notes after the results.", "structure": {"cell": {"a": 3.106, "c": 11.336}, "sites": [["Cu", "2d", "1/3", "2/3", 0.255], ["Sc", "1a", 0, 0, 0], ["Cr", "1b", 0, 0, 0.5], ["O", "2d", "1/3", "2/3", 0.0938], ["O", "2d", "1/3", "2/3", 0.4162]], "relaxed_in": "r²SCAN+U (U = 1 eV on Cr)", "starting_structure": "a calculated one from the Open Quantum Materials Database"}, "values": {"highest_mode_slope_cm-1_per_GPa": 5.5, "highest_mode_gruneisen_parameter": 1.14, "least_gruneisen_parameter_of_modes_from_50_cm-1": -3.1, "modes": [{"frequency_cm-1": 54, "symmetry": "Eu", "allowed_in": "infrared", "gruneisen_parameter": -3.1, "slope_cm-1_per_GPa": -1.1, "kinetic_energy_and_motion": "O 38%, Sc 31%, Cr 31%"}, {"frequency_cm-1": 109, "symmetry": "Eg", "allowed_in": "Raman", "gruneisen_parameter": -0.5, "slope_cm-1_per_GPa": -0.3, "kinetic_energy_and_motion": "Cu 99%"}, {"frequency_cm-1": 142, "symmetry": "Eu", "allowed_in": "infrared", "gruneisen_parameter": -0.4, "slope_cm-1_per_GPa": -0.4, "kinetic_energy_and_motion": "Cu 55%, Cr 18%, Sc 17%"}, {"frequency_cm-1": 242, "symmetry": "A1g", "allowed_in": "Raman", "gruneisen_parameter": 1.15, "slope_cm-1_per_GPa": 1.8, "kinetic_energy_and_motion": "Cu 87%"}, {"frequency_cm-1": 265, "symmetry": "A2u", "allowed_in": "infrared", "gruneisen_parameter": 1.23, "slope_cm-1_per_GPa": 2.1, "kinetic_energy_and_motion": "Cr 46%, Sc 37%, O 16%"}, {"frequency_cm-1": 366, "symmetry": "A2u", "allowed_in": "infrared", "gruneisen_parameter": 1.15, "slope_cm-1_per_GPa": 2.8, "kinetic_energy_and_motion": "Cu 41%, Sc 34%, Cr 25%"}, {"frequency_cm-1": 378, "symmetry": "Eu", "allowed_in": "infrared", "gruneisen_parameter": 1.83, "slope_cm-1_per_GPa": 4.5, "kinetic_energy_and_motion": "O 63%, Sc 36%"}, {"frequency_cm-1": 412, "symmetry": "Eg", "allowed_in": "Raman", "gruneisen_parameter": 1.06, "slope_cm-1_per_GPa": 2.9, "kinetic_energy_and_motion": "O 100%"}, {"frequency_cm-1": 451, "symmetry": "Eg", "allowed_in": "Raman", "gruneisen_parameter": 1.21, "slope_cm-1_per_GPa": 3.6, "kinetic_energy_and_motion": "O 100%"}, {"frequency_cm-1": 453, "symmetry": "Eu", "allowed_in": "infrared", "gruneisen_parameter": 1.83, "slope_cm-1_per_GPa": 5.4, "kinetic_energy_and_motion": "O 67%, Cr 32%"}, {"frequency_cm-1": 657, "symmetry": "A2u", "allowed_in": "infrared", "gruneisen_parameter": 1.38, "slope_cm-1_per_GPa": 5.9, "kinetic_energy_and_motion": "O 78%; stretches Cu–O"}, {"frequency_cm-1": 700, "symmetry": "A1g", "allowed_in": "Raman", "gruneisen_parameter": 1.16, "slope_cm-1_per_GPa": 5.3, "kinetic_energy_and_motion": "O 99%; stretches Cu–O"}, {"frequency_cm-1": 709, "symmetry": "A2u", "allowed_in": "infrared", "gruneisen_parameter": 1.17, "slope_cm-1_per_GPa": 5.4, "kinetic_energy_and_motion": "O 84%; stretches Cu–O"}, {"frequency_cm-1": 747, "symmetry": "A1g", "allowed_in": "Raman", "gruneisen_parameter": 1.14, "slope_cm-1_per_GPa": 5.5, "kinetic_energy_and_motion": "O 88%; stretches Cu–O"}], "bulk_modulus_GPa": 153, "percent_change_of_axes_for_1_percent_of_volume": {"a": 0.44, "c": 0.12}}, "ground_state": {"method": "r²SCAN+U", "program": "dft", "energy_above_hull_meV_per_atom": 32, "magnetic_order": "ferromagnetic", "kind_of_order_is_decided_in_this_method": false}, "notes_on_the_results": {"notes": ["A separate calculation of its harmonic spectrum, by frozen waves, found no imaginary mode at its own wavevectors.", "The remaining notes are on the crystal's structure and ground state.", "The magnetic order is undecided, since the lowest states are too close to rank with confidence.", "The gap depends on the order: in r²SCAN+U and on the same k-points, another state, with opposed spins and no net moment, has a gap that is 0.06 eV wider."]}, "run_times": {"this_property": ["r²SCAN+U relaxation in a fixed cell, 5 runs (8 atoms, 576 k-points, spin-polarised): from 10 s to 13 s (both of those: 3 steps) on 16 vCPUs (AMD EPYC), summing to 54 s.", "r²SCAN+U finite-difference Γ-point phonons with their ground state, 3 runs (8 atoms, 225 k-points, spin-polarised): 36 s to 3.0 min each on 16 vCPUs (Intel Xeon), summing to 4.6 min.", "Together these used 88 vCPU-minutes."]}}